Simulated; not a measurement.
{"step": "NH2* → NH* + H*", "face": "NiSi(010)", "about": "Part of a network of reactions for the thermal atomic layer deposition of NiSi on itself. The slab was cut from the crystal at rev-vdW-DF2's lattice (a = 5.156, b = 3.364, c = 5.600 Å), and is 6.7 Å thick, with its lowest 40% of atoms held and Ni and Si outermost. In rev-vdW-DF2 its surface energy is 16% above that of the lowest face that was tried, (111), at chemical potentials midway between those of the film's equilibria with its two neighbouring solids. In rev-vdW-DF2's tests of this slab with Cl, CO and an adatom, a finer k-mesh than the energies' moved an energy of adsorption by up to 0.01 eV (0.9%), a wider cell (where the site was the same) by 0.05 eV (3.9%), and more held layers by 0.03 eV (2.3%), where the percentages are of those energies' mean size. Large adsorbates in the wide cell also shift the top atoms sideways, by up to 0.5 Å, which those tests don't cover. ", "method": "Plane-wave PAW DFT in our DFT code. rev-vdW-DF2 made the structures and vibrations, from starts that learned potentials proposed, and r²SCAN+rVV10, optB88-vdW and RPBE are single points on those structures. optB88-vdW is close kin to rev-vdW-DF2, so their agreement shows little, and RPBE has no dispersion, so it binds large fragments too weakly. A star marks what is adsorbed. Each fragment is alone in its cell on a clean face, where a film that grows is crowded and rough. Energies are electronic, with no zero-point energy unless they say so. The slab is Ni40Si40, with its lowest 32 atoms held, in a cell of 1.16 nm² by 22.5 Å, with a dipole correction. Its k-mesh is 2×2 shifted for structures and 3×3 shifted for energies, which are extrapolated from a Gaussian smearing of 0.2 eV. Each energy had a search for lower electronic states. rev-vdW-DF2's also tested for a magnet, and the other methods have spin only where it found one. Wavenumbers are with the slab held still, so by the reduced mass the stretch of a bond to one of its atoms is too low, by up to about half where that atom is much the lighter. Reactants and products are each at their lowest found, and apart, from runs that aren't among those timed here. Atoms count as bonded within 1.22 times the sum of their covalent radii plus 0.1 Å, and hollows of different stacking aren't told apart.", "search": "The learned potential PET-MAD began 18 scans and 40 guesses with the bonds half made, and refined the lowest, which it also tried at 24 other places. Another learned potential climbed from 32 copies of the lowest tops. DFT tried 2 of the lowest paths, and a lower one may exist. Moves between sites and conformers are taken to be faster than the step. One calculator jumped between all these structures, which is the likely cause of any warning on its trajectory's energy.", "known_errors": ["Against 15 barriers of small molecules on Ru, Rh, Ir and NiAl, derived from measurements (three are those of functionals that match molecular beams, one of them RPBE), the mean absolute error was 0.41 eV (46% of the mean size) in rev-vdW-DF2, 0.50 (55%) in r²SCAN+rVV10, 0.35 (39%) in optB88-vdW and 0.16 (18%) in RPBE. On average rev-vdW-DF2 put the 7 from the gas 0.56 eV (77%) too low, the 5 splittings on the surface 0.29 eV (31%) too low and the 3 recombinations 0.28 eV (22%) too high. In rev-vdW-DF2, 29 differences between them of over 0.2 eV (0.87 on average) were 58% off, and 86% had the right sign. So rev-vdW-DF2 missed our pass mark (0.2 eV and 25%, with differences under 50% off and 85% right in sign). RPBE met it. Trends between faces are barely tested. No measured case had a halogen, a precursor or a large ligand, or was on Mo or a silicide.", "A random 162 steps were searched again on PET-MAD alone, about three times as hard and from another seed. In rev-vdW-DF2 its top was over 0.1 eV lower (about 14% of a typical barrier) in 24, and that much higher in 11. Only 10 of the lower ones were converged saddles that lead to the products, and those were at most 0.5 eV lower.", "As a test of the program alone, VASP made r²SCAN+rVV10 single points on the same structures for 1099 steps of smaller fragments without spin. Its barriers differed from our DFT code's by a mean 0.004 eV (0.6% of their mean size), and by at most 0.03."], "outcome": "The top is a saddle that was converged on DFT's forces, with a negative curvature along its mode. DFT relaxations from its two sides gave the structures before and after it. Those could stop at 0.05 eV/Å, so either may be a shelf and no true minimum.", "top_above_the_reactants_eV": {"rev-vdW-DF2": 1.07, "r²SCAN+rVV10": 1.17, "optB88-vdW": 1.09, "RPBE": 1.14, "range": "0.10 eV, 9% of their mean size (0.10 eV without RPBE)"}, "reaction_energy_eV": {"rev-vdW-DF2": -0.29, "r²SCAN+rVV10": -0.41, "optB88-vdW": -0.33, "RPBE": -0.21, "range": "0.20 eV, 65% of their mean size (0.12 eV without RPBE)", "signs": "agree"}, "rates": {"about": "By transition-state theory, at kT/h over the highest in free energy of the top and the two sides, with no tunnelling, diffusion or count of equivalent paths. Where two fragments meet, a constant is per site, and is to be multiplied by both coverages. The adsorbate's atoms vibrate harmonically on a rigid slab, with imaginary modes and those under 50 cm⁻¹ raised to that, which understates the entropy of what is loosely bound.", "°C": [200, 300, 400], "forward": {"rev-vdW-DF2_zero_point_change_to_the_top_eV": -0.23, "rev-vdW-DF2_prefactor_over_the_top_at_300_°C_per_s": "7.0e+12", "log10_rate_constant_per_s": {"rev-vdW-DF2": [3.9, 5.5, 6.7], "r²SCAN+rVV10": [2.8, 4.6, 5.9], "optB88-vdW": [3.6, 5.3, 6.5], "RPBE": [3.1, 4.9, 6.1], "range": [1.1, 0.9, 0.8], "range_without_RPBE": [1.1, 0.9, 0.8]}}, "backward": {"rev-vdW-DF2_zero_point_change_to_the_top_eV": -0.11, "rev-vdW-DF2_prefactor_over_the_top_at_300_°C_per_s": "9.4e+12", "log10_rate_constant_per_s": {"rev-vdW-DF2": [-0.4, 2.0, 3.7], "r²SCAN+rVV10": [-2.8, 0.0, 2.0], "optB88-vdW": [-1.1, 1.4, 3.2], "RPBE": [-0.4, 2.0, 3.7], "range": [2.4, 2.0, 1.7], "range_without_RPBE": [2.4, 2.0, 1.7]}}}, "in_rev-vdW-DF2": {"apart": {"NH2*": "N to 2 Si", "H*": "H to 1 Si", "NH*": "N to 1 Ni and 2 Si"}, "along_the_path": {"before": {"eV_against_the_top_on_the_structures_mesh": -1.06, "parting_N1–H2_Å": 1.03, "bonded": "N to 2 Si"}, "top": {"eV_against_the_top_on_the_structures_mesh": 0.0, "parting_N1–H2_Å": 1.54, "bonded": "N to 2 Si; H to 1 Ni"}, "after": {"eV_against_the_top_on_the_structures_mesh": -1.01, "parting_N1–H2_Å": 2.91, "bonded": "N to 1 Ni and 2 Si; H to 2 Ni"}}, "at_the_top": {"bonds_to_the_slab_Å": {"N1–Si(s)": [1.84, 1.86], "H2–Ni(s)": [1.7]}, "own_bonds_Å": {"N1–H3": 1.03}, "bader_charge_e": -1.2, "bader_charges_e": {"N1": -1.67, "H2": 0.09, "H3": 0.39}, "work_function_eV": {"clean": 5.01, "with_it": 4.67}, "d_band_centre_of_the_bonded_atoms_when_clean_eV": -1.77, "largest_move_of_a_slab_atom_Å": 0.29, "wavenumbers_cm-1": "1139i 323 426 483 532 577 921 977 3386", "structure_Å": "N1 0.00 0.00 1.10; H2 1.29 -0.78 0.81; H3 -0.09 0.11 2.11; Si(s) 0.75 1.31 0.01; Si(s) -1.20 -0.88 0.02; Ni(s) 2.20 -1.97 -0.01"}}, "run_times": ["a search for a fragment's poses with the learned potential PET-MAD (83 atoms): 123 s on 16 vCPUs (Intel Xeon).", "a search for a step's saddles with the learned potential PET-MAD (83 atoms): 833 s on 16 vCPUs (AMD EPYC).", "rev-vdW-DF2 search for a saddle and its ends in our DFT code, with the learned potential PET-MAD choosing the steps (83 atoms): 380 s on 16 vCPUs (AMD EPYC).", "rev-vdW-DF2 relaxation of a slab in our DFT code (80 atoms): 40 s on 16 vCPUs (Intel Xeon).", "rev-vdW-DF2 single point on a slab in our DFT code, with a search for lower electronic states, 3 runs (80 to 83 atoms): 25 to 288 s each on 16 vCPUs (AMD EPYC, Intel Xeon).", "r²SCAN+rVV10 single point on a slab in our DFT code, with a search for lower electronic states, 2 runs (80 to 83 atoms): 243 to 299 s each on 16 vCPUs (Intel Xeon).", "optB88-vdW single point on a slab in our DFT code, with a search for lower electronic states, 2 runs (80 to 83 atoms): 48 to 89 s each on 16 vCPUs (Intel Xeon).", "RPBE single point on a slab in our DFT code, with a search for lower electronic states, 2 runs (80 to 83 atoms): 28 to 53 s each on 16 vCPUs (AMD EPYC, Intel Xeon).", "searches for saddles and their ends with a learned potential, and not DFT (83 atoms): 14 s on one shared H100.", "rev-vdW-DF2 force constants of an adsorbate by finite differences in our DFT code (83 atoms): 516 s on 16 vCPUs (Intel Xeon)."]}